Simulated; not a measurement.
{"formula": "PtP2O6", "space_group": "Pmna", "property": "point defect", "of": {"defect": "Cl on O's site", "site": ["O", "8i", 0.114, 0.264, 0.8277]}, "method": {"name": "HSE06 supercell at one k-point, with the atoms held where r²SCAN left them after a search in PBEsol, and corrected for its size", "program": "VASP 6.6.1, with our DFT code for the band gap and the permittivities, and pydefect 0.10.1 for the correction"}, "notes": ["Only the nearest neighbours are listed, so longer bonds may be left out.", "The remaining notes are on the crystal's structure and ground state.", "In our tests on compounds of Rh, Ir, Pd, Pt or Au with oxygen or a halogen, the gap in r²SCAN was typically 30 to 50% narrower than HSE06's, which may itself be too wide.", "With spin–orbit coupling a gap in r²SCAN is usually too narrow, so it needn't be nearer the real one than the gap without."], "caution": "Some of these results are doubtful; see the notes after them.", "structure": {"cell": {"a": 12.47, "b": 4.584, "c": 4.286}, "sites": [["Pt", "2a", 0, 0, 0], ["P", "4f", 0.1723, 0.5, 0], ["O", "4g", 0.25, 0.3531, 0.25], ["O", "8i", 0.114, 0.264, 0.8277]], "relaxed_in": "r²SCAN", "starting_structure": "a guess, made by putting other elements into another crystal's structure, and relaxing or resizing it with learned potentials"}, "values": {"host_band_gap_eV": 4.39, "stable_charges": [1, 0, -1], "transition_levels": [{"charges": "+1/0", "above_valence_band_eV": 2.38, "below_conduction_band_eV": 2.01}, {"charges": "0/-1", "above_valence_band_eV": 2.44, "below_conduction_band_eV": 1.95}]}, "ground_state": {"method": "r²SCAN", "program": "our DFT code", "energy_above_hull_meV_per_atom": 0, "magnetic_order": "none"}, "notes_on_the_results": {"notes": ["Charges from +1 to −1 were calculated, in a supercell of 90 atoms whose images lie 9.7 Å apart. There, at one mean-value k-point, away from Γ, VASP relaxed 14 defect structures with PBEsol, and then, with r²SCAN, the best at each charge that the defect held. A relaxation stops, often at its first step in the second functional, once it is predicted to gain under 4 meV more in the first or 8 meV in the second, and that gain is counted. One that runs out of steps may have up to 50 meV left. The size correction (after Kumagai and Oba) uses a static permittivity of 4.2 to 5.4 by axis. Of two sites it is on the one that is lowest at a charge of +1, by 1.26 eV in PBEsol. Its other charges were started only there, and on another site its levels may differ.", "VASP then ran HSE06 on three of the defect's structures and on the perfect cell, with the atoms held. Those are the states that were stable in r²SCAN or might become so, and the hybrid hasn't tested any other charge. The valence-band top is the perfect cell's highest level, moved by r²SCAN's step from its k-point to the true top, and the gap of 4.4 eV is HSE06's by our DFT code. These values leave out spin–orbit coupling, which narrows the ground state's gap by 0.22 eV.", "As the Fermi level rises through the gap, the defect's charge goes from +1 to 0, then −1. (+1/0) lies 2.38 eV above the valence-band top and 2.01 eV below the conduction-band bottom. (0/−1) lies 2.44 eV above the valence-band top and 1.95 eV below the conduction-band bottom.", "Counting from the valence-band top, the study from r²SCAN's energies, in the same gap, has (+1/0) at 2.20 eV; (0/−1) at 2.47 eV.", "At a charge of +1, it has 1 P at 2.04 Å and 1 Pt at 2.23 Å, where O had 1 P at 1.50 Å and 1 Pt at 2.01 Å, and lies 0.5 Å off the site. At a charge of 0, with one unpaired electron and 65% of the atoms' spin on one P and one Cl, it has 1 Pt at 2.21 Å and 1 P at 2.50 Å, where O had 1 P at 1.50 Å and 1 Pt at 2.01 Å, and lies 1.1 Å off the site. At a charge of −1, it has 1 Pt at 2.22 Å, where O had 1 P at 1.50 Å and 1 Pt at 2.01 Å (of which 1 P is now 2.77 Å away), and lies 1.2 Å off the site.", "The charge 0 is stable by only 0.03 eV, which is within this method's error, so it may not be stable at all. In such a compound of Pt, HSE06's gap may be too wide as well as too narrow, and the levels' depths err with it."], "on_the_method": {"known_error": "Twenty donors' levels were 0.13 eV from measured ones on average, but the eight deeper than 0.1 eV were 0.3 off and the worst 1.2."}}, "run_times": {"this_property": ["Our DFT code, r²SCAN single point (18 atoms, 40 k-points): 14 s on 4 vCPUs (Intel Xeon).", "Our DFT code, HSE06 single point with band energies (18 atoms, 36 k-points, bands at 6 k-points): 83 s on 16 vCPUs (AMD EPYC).", "Our DFT code, r²SCAN single point with band energies (18 atoms, 96 k-points, bands at 4 k-points): 17 s on 4 vCPUs (Intel Xeon).", "Our DFT code, r²SCAN DFPT Γ-point phonons, permittivity and Born charges with their ground state (18 atoms, 40 k-points, further k-points of its own for the field's response): 38 s on 16 vCPUs (AMD EPYC).", "pydefect, finite-size charge corrections, 15 runs: 2 to 4 s each on 4 vCPUs (AMD EPYC), summing to 38 s.", "Its runs, timed or not, include those on the perfect crystal, and the semilocal search for the defect's structures."]}}